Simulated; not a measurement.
{"formula": "La8Bi4AsTe3", "space_group": "R-3m", "property": "electric field gradients and quadrupole couplings", "method": {"name": "r²SCAN+rVV10", "program": "dft", "known_error": "In our tests on 74 crystals, 83 quadrupole couplings of various elements lay typically 10% from the measured ones, and within 25% four times in five, though small ones can be far off."}, "notes": ["The gradients are for atoms at rest. Vzz is the tensor's principal value of largest size. A coupling is the size of eQVzz/h, for the isotope's tabulated quadrupole moment Q (Stone, IAEA, INDC(NDS)-0833, 2021, and for Bi arXiv:2503.19488). A site's number counts its element's sites in the structure's order. The gradients are calculated with harder PAW data than usual, which can change the gradients at elements other than Bi by about a tenth.", "Spin–orbit coupling is left out, which can move the gradients at and beside Bi and Te. In our tests it moved some heavy elements' by next to nothing, and Bi's in Bi₂Se₃ by over half."], "caution": "Some of these results are doubtful; see the notes after them.", "structure": {"cell": {"a": 9.22, "c": 22.471}, "sites": [["La", "6c", 0, 0, 0.2508], ["La", "18h", 0.1609, 0.8391, 0.5812], ["Bi", "3a", 0, 0, 0], ["Bi", "9e", 0.5, 0, 0], ["As", "3b", 0, 0, 0.5], ["Te", "9d", 0.5, 0, 0.5]], "relaxed_in": "r²SCAN+rVV10", "starting_structure": "a calculated one from the Alexandria database"}, "values": {"sites": {"La1": {"Vzz_1e21_V_per_m2": 0.31, "asymmetry": 0.0, "isotope": "139La", "quadrupole_coupling_size_MHz": 1.53, "highest_NQR_line_MHz": 0.328}, "La2": {"Vzz_1e21_V_per_m2": -1.95, "asymmetry": 0.14, "isotope": "139La", "quadrupole_coupling_size_MHz": 9.71, "highest_NQR_line_MHz": 2.08}, "Bi1": {"Vzz_1e21_V_per_m2": 4.21, "asymmetry": 0.0, "Vzz_axis": "along c", "isotope": "209Bi", "quadrupole_coupling_size_MHz": 43.0, "highest_NQR_line_MHz": 7.16}, "Bi2": {"Vzz_1e21_V_per_m2": 3.51, "asymmetry": 0.27, "Vzz_axis": "at 33° to its shortest bond (to La)", "isotope": "209Bi", "quadrupole_coupling_size_MHz": 35.8, "highest_NQR_line_MHz": 5.94}, "As": {"Vzz_1e21_V_per_m2": -1.17, "asymmetry": 0.0, "isotope": "75As", "quadrupole_coupling_size_MHz": 8.77, "highest_NQR_line_MHz": 4.39}, "Te": {"Vzz_1e21_V_per_m2": -2.48, "asymmetry": 0.29}}}, "ground_state": {"method": "r²SCAN+rVV10", "program": "dft", "energy_above_hull_meV_per_atom": 22, "magnetic_order": "none"}, "notes_on_the_results": {"notes": ["At Bi2, a coarser mesh of k-points changes the gradient by 8%.", "By Löwdin's projections, Bi1's p orbital along the axis of Vzz holds 1.30 electrons, and the two across it 1.30 each on average; Bi2's p orbital along the axis of Vzz holds 1.28 electrons, and the two across it 1.28 each on average. These counts move charge from anions to cations, so they compare only between sites with like neighbours, and to about 0.03 electron. In our tests an imbalance of under 0.2 electron followed the gradient poorly.", "At La1, La2, As and Te, a coarser mesh of k-points may change the gradient by up to a quarter, or by 0.04 × 10²¹ V/m² where it is small."]}, "run_times": {"this_property": ["r²SCAN+rVV10 single point with electric field gradients, 2 runs (16 atoms, 800 eV cutoff): 48 s (7×7×7 k-mesh) and 48 s (6×6×6 k-mesh) on 16 vCPUs (AMD EPYC).", "r²SCAN+rVV10 single point (16 atoms, 432 k-points): 32 s on 16 vCPUs (AMD EPYC).", "Together these used 34 vCPU-minutes."]}}